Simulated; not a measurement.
{"formula": "Ca3NBr3", "space_group": "P2_1/m", "property": "spin–orbit splittings at the band edges", "method": {"name": "r²SCAN with spin–orbit coupling", "program": "dft", "known_error": "In our tests on 11 semiconductors with no atom heavier than tellurium, r²SCAN's split-off energies were typically 5% under the measured ones (in Carrier and Wei, arXiv:cond-mat/0403409), while its gaps are usually too narrow, and its spin splittings have had only one test against measurement (Sakano et al., arXiv:1205.3005)."}, "notes": ["The bands, and so the gap, were made self-consistent with spin–orbit coupling, with no atom moved.", "The crystal has an inversion, which with time reversal keeps every level twofold, so no band's spins are split.", "Coordinates of k are in the reciprocal axes of the conventional cell.", "The remaining notes are on the crystal's structure and ground state.", "The gap in r²SCAN+rVV10 is typically 20 to 30% too narrow, by our tests."], "structure": {"cell": {"a": 8.034, "b": 3.838, "c": 11.034, "beta": 92.66}, "sites": [["Ca", "2e", 0.0847, 0.25, 0.3972], ["Ca", "2e", 0.1247, 0.25, 0.8428], ["Ca", "2e", 0.6795, 0.25, 0.3749], ["N", "2e", 0.1209, 0.25, 0.6218], ["Br", "2e", 0.1334, 0.25, 0.1266], ["Br", "2e", 0.6214, 0.25, 0.6305], ["Br", "2e", 0.6197, 0.25, 0.1206]], "relaxed_in": "r²SCAN+rVV10", "starting_structure": "a calculated one from the Alexandria database"}, "values": {"r²SCAN_gap_without_the_coupling_eV": 2.97, "r²SCAN_gap_with_the_coupling_eV": 2.97, "valence_top_at": "zone-boundary point k = (0, 0.5, 0)", "conduction_bottom_at": "Γ", "valence_spin_splitting_meV": 0, "valence_spin_splitting_coefficient_α_eV_Å": 0, "conduction_spin_splitting_meV": 0, "conduction_spin_splitting_coefficient_α_eV_Å": 0}, "ground_state": {"method": "r²SCAN+rVV10", "program": "dft", "energy_above_hull_meV_per_atom": 22, "magnetic_order": "none"}, "notes_on_the_results": {"notes": ["Without the coupling, neither edge is a threefold level that lies clear of the other bands, so no split-off energy is given."]}, "run_times": {"this_property": ["r²SCAN single point (14 atoms, 24 k-points): 23 s on 4 vCPUs (Intel Xeon).", "r²SCAN single point (14 atoms, 120 k-points): 9 s on 16 vCPUs (AMD EPYC).", "r²SCAN single point with band energies (14 atoms, 24 k-points, bands at 87 k-points): 11 s on 16 vCPUs (AMD EPYC).", "r²SCAN single point with band energies (14 atoms, 24 k-points, bands at 21 k-points): 12 s on 4 vCPUs (AMD EPYC).", "r²SCAN+SOC single point with band energies (14 atoms, 24 k-points, with a search for the band edges over many further k-points): 22 s on 16 vCPUs (Intel Xeon).", "Together these used 14 vCPU-minutes."]}}